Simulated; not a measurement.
{"formula": "NaZnP", "space_group": "P4/nmm", "property": "point defect", "of": {"defect": "C on P's site"}, "method": {"name": "HSE06 supercell at one k-point, with the atoms held where r²SCAN left them after a search in PBEsol, and corrected for its size", "program": "VASP 6.6.1, with our DFT code for the band gap and the permittivities, and pydefect 0.10.1 for the correction"}, "notes": ["Charges from +1 to −1 were calculated, in a supercell of 48 atoms whose images lie 10.6 Å apart. There, at one mean-value k-point, away from Γ, VASP relaxed nine defect structures with PBEsol, and then, with r²SCAN, the best at each charge that the defect held. A relaxation stops, often at its first step in the second functional, once it is predicted to gain under 4 meV more in the first or 8 meV in the second, and that gain is counted. One that runs out of steps may have up to 50 meV left. The size correction (after Kumagai and Oba) uses a static permittivity of 10.8 to 18.2 by axis.", "Only the nearest neighbours are listed, so longer bonds may be left out.", "The remaining notes are on the crystal's structure and ground state.", "A real form can lie above another if it is made at high pressure or temperature. DFT can also misrank two forms, as r²SCAN puts rutile above anatase, and hcp Co above bcc.", "The gap in r²SCAN is typically 20 to 30% too narrow, by our tests."], "caution": "The crystal's structure or ground state is in some doubt; see the notes after the results.", "values": {"host_band_gap_eV": 1.77, "stable_charges": [0, -1], "transition_levels": [{"charges": "0/-1", "above_valence_band_eV": 0.35, "below_conduction_band_eV": 1.42}]}, "structure": {"origin_choice": 2, "cell": {"a": 4.03, "c": 6.864}, "sites": [["Na", "2c", 0.25, 0.25, 0.3552], ["Zn", "2a", 0.75, 0.25, 0], ["P", "2c", 0.25, 0.25, 0.7886]], "relaxed_in": "r²SCAN", "starting_structure": "a calculated one from the Materials Project"}, "ground_state": {"method": "r²SCAN", "program": "our DFT code", "energy_above_hull_meV_per_atom": 21, "magnetic_order": "none"}, "notes_on_the_results": {"notes": ["VASP then ran HSE06 on four of the defect's structures and on the perfect cell, with the atoms held. Those are the states that were stable in r²SCAN or might become so, and the hybrid hasn't tested any other charge. The valence-band top is the perfect cell's highest level, moved by r²SCAN's step from its k-point to the true top, and the gap of 1.8 eV is HSE06's by our DFT code.", "As the Fermi level rises through the gap, the defect's charge goes from 0 to −1. (0/−1) lies 0.35 eV above the valence-band top and 1.42 eV below the conduction-band bottom. No positive state was found to be stable in the gap (though the crossing (+1/0) lies only 0.47 eV inside the valence band).", "Counting from the valence-band top, the study from r²SCAN's energies, in the same gap, has (0/−1) at 0.41 eV.", "At a charge of −1, it has 4 Zn at 2.17 Å and 5 Na at 2.94 to 3.02 Å, where P had 4 Zn at 2.48 Å and 5 Na at 2.97 to 3.02 Å. At a charge of 0, with one unpaired electron and 62% of the atoms' spin on one C, it has 4 Zn at 2.10 Å and 4 Na at 3.19 Å, where P had 4 Zn at 2.48 Å and 5 Na at 2.97 to 3.02 Å (of which 1 Na is now 3.47 Å away), and lies 0.5 Å off the site.", "The remaining notes are on the crystal's structure and ground state.", "The crystal lies 21 meV per atom above another structure of this formula, one built by analogy with a form of KZnP, in space group P6_3/mmc."], "on_the_method": {"known_error": "Only two deep acceptors' levels were checked, which were 0.06 and 0.13 eV deeper than measured."}}, "run_times": {"this_property": ["Our DFT code, r²SCAN single point (6 atoms, 96 k-points): 4 s on 4 vCPUs (AMD EPYC).", "Our DFT code, HSE06 single point with band energies (6 atoms, 128 k-points, bands at 3 k-points): 28 s on 16 vCPUs (AMD EPYC).", "Our DFT code, r²SCAN single point with band energies (6 atoms, 245 k-points, bands at 4 k-points): 4 s on 4 vCPUs (AMD EPYC).", "Our DFT code, r²SCAN DFPT Γ-point phonons, permittivity and Born charges with their ground state (6 atoms, 192 k-points, 1,352-point k-mesh for the density and further k-points of its own for the field's response): 36 s on 16 vCPUs (Intel Xeon).", "pydefect, finite-size charge corrections, 14 runs: 2 to 4 s each on 4 vCPUs, summing to 34 s.", "Its runs, timed or not, include those on the perfect crystal, and the semilocal search for the defect's structures."]}}